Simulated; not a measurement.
{"fragment": "SiH3N(C(CH3)(NCH(CH3)2))(CH(CH3)2)", "formula": "SiC8H20N2", "face": "NiSi₂(111)", "about": "Part of a network of reactions for the thermal atomic layer deposition of NiSi2 on itself. The slab was cut from the crystal at rev-vdW-DF2's lattice (a = 5.437 Å), and is 10.9 Å thick, with its lowest 50% of atoms held and Si outermost. In rev-vdW-DF2 it had the lowest surface energy of 18 endings of 9 low-index faces that aren't polar, each in its smallest cell, at chemical potentials midway between those of the film's equilibria with its two neighbouring solids. In rev-vdW-DF2's tests of this slab with Cl, CO and an adatom, a finer k-mesh than the energies' moved an energy of adsorption by up to 0.02 eV (2.5%), a wider cell (where the site was the same) by 0.009 eV (1.1%), and more held layers by 0.01 eV (1.2%), where the percentages are of those energies' mean size.", "method": "Plane-wave PAW DFT. rev-vdW-DF2 made the structures and vibrations, from starts that learned potentials proposed, and r²SCAN+rVV10, optB88-vdW and RPBE are single points on those structures. optB88-vdW is close kin to rev-vdW-DF2, so their agreement shows little, and RPBE has no dispersion, so it binds large fragments too weakly. A star marks what is adsorbed. Each fragment is alone in its cell on a clean face, where a film that grows is crowded and rough. Energies are electronic, with no zero-point energy unless they say so. The slab is Ni48Si96, with its lowest 72 atoms held, in a cell of 1.54 nm² by 30 Å, with a dipole correction. Its k-mesh is 2×2 shifted for structures and 2×2 shifted for energies, which are extrapolated from a Gaussian smearing of 0.2 eV. Each energy had a search for lower electronic states. rev-vdW-DF2's also tested for a magnet, and the other methods have spin only where it found one. Free molecules and solids were relaxed in rev-vdW-DF2 too, in cells and meshes of their own, and each method has one cutoff for them and the slab. Atoms count as bonded within 1.22 times the sum of their covalent radii plus 0.1 Å, and hollows of different stacking aren't told apart. Wavenumbers are with the slab held still, so by the reduced mass the stretch of a bond to one of its atoms is too low, by up to about half where that atom is much the lighter.", "search": "The learned potential PET-MAD relaxed 112 starts, which were made by bringing the free molecule down onto the face, so a form that lies behind a barrier isn't among them. It then tried 96 changes to the lowest. Another learned potential relaxed 144 more starts. DFT relaxed 4 of the proposed structures.", "known_errors": ["Against 9 binding energies of H, O and small molecules on Ru, Rh and Ir, derived from measurements, the mean absolute error was 0.33 eV (29% of the mean size) in rev-vdW-DF2, 0.49 (43%) in r²SCAN+rVV10, 0.33 (29%) in optB88-vdW and 0.29 (25%) in RPBE. In rev-vdW-DF2, all of them were too strong. RPBE's error is mostly that of NH₃ and two alkanes, which it binds too weakly or not at all. In rev-vdW-DF2, 7 differences between them of over 0.2 eV (0.61 on average) were 25% off, and 100% had the right sign. So rev-vdW-DF2 missed our pass mark (0.2 eV and 25%, with differences under 50% off and 85% right in sign). Trends between faces are barely tested. No measured case had a halogen, a precursor or a large ligand, or was on Mo or a compound.", "A random 75 early fragments were searched again, about three times as hard and from another seed. In rev-vdW-DF2 that found a state over 0.1 eV lower (3% of a mean formation energy) in 6 of them, by at most 0.8 eV. The larger ones among them had had about 50 to 65 starts on PET-MAD, where later ones have 112."], "adsorption_energy_eV": {"reaction": "SiH3N(C(CH3)(NCH(CH3)2))(CH(CH3)2)(g) → SiH3N(C(CH3)(NCH(CH3)2))(CH(CH3)2)*", "rev-vdW-DF2": -0.65, "r²SCAN+rVV10": -0.68, "optB88-vdW": -0.85, "RPBE": 0.73, "range": "1.58 eV, 217% of their mean size (0.20 eV without RPBE)", "signs": "differ, but only by RPBE's"}, "formation_energy_eV": {"reaction": "8 CH4(g) + 2 NH3(g) + SiH4(g) → SiH3N(C(CH3)(NCH(CH3)2))(CH(CH3)2)* + 11 H2(g)", "rev-vdW-DF2": 5.83, "r²SCAN+rVV10": 6.72, "optB88-vdW": 5.52, "RPBE": 9.04, "range": "3.52 eV, 52% of their mean size (1.20 eV without RPBE)", "signs": "agree"}, "desorption": {"about": "Whole, by detailed balance with an ideal gas, assuming that every collision sticks with no barrier, on 15 sites a nm². It may react sooner. The adsorbate's atoms vibrate harmonically on a rigid slab, with imaginary modes and those under 50 cm⁻¹ raised to that, which understates the entropy of what is loosely bound.", "°C": [200, 300, 400], "rev-vdW-DF2_zero_point_change_on_adsorbing_eV": 0.0, "free_energy_of_adsorption_at_10_Pa_eV": {"rev-vdW-DF2": [0.76, 1.05, 1.33], "r²SCAN+rVV10": [0.73, 1.02, 1.3], "optB88-vdW": [0.56, 0.85, 1.13]}, "log10_rate_constant_per_s": {"rev-vdW-DF2": [11.9, 13.0, 13.7], "r²SCAN+rVV10": [11.6, 12.7, 13.4], "optB88-vdW": [9.8, 11.2, 12.2], "range": [2.1, 1.8, 1.5]}, "unbound_at_this_structure_or_too_weakly_bound_for_a_rate_in": ["RPBE"]}, "in_rev-vdW-DF2": {"bonded": "no bond to the slab", "bonds_to_the_slab_Å": "none, and the nearest contact is 2.78 Å", "own_bonds_Å": {"C1–C5": 1.51, "C5–N6": 1.29, "N6–C7": 1.46, "C7–C9": 1.53, "C7–C13": 1.53, "C5–N17": 1.41, "N17–Si18": 1.77, "Si18–H19": 1.49, "Si18–H20": 1.5, "Si18–H21": 1.48, "N17–C22": 1.49, "C22–C24": 1.53, "C22–C28": 1.52}, "bader_charge_e": -0.05, "bader_charges_e": {"C1": -0.02, "C5": 1.01, "N6": -1.12, "C7": 0.37, "C9": 0.03, "C13": 0.03, "N17": -1.43, "Si18": 2.75, "C22": 0.33, "C24": 0.02, "C28": 0.01}, "work_function_eV": {"clean": 4.74, "with_it": 4.45}, "largest_move_of_a_slab_atom_Å": 0.03, "wavenumbers_cm-1": "21 34 39 45 54 64 86 93 103 127 146 157 192 213 217 247 247 250 287 291 314 340 394 414 427 463 503 508 566 643 666 705 794 850 886 896 900 908 916 924 927 937 951 990 1003 1031 1099 1104 1117 1143 1154 1164 1246 1270 1292 1314 1338 1339 1343 1350 1359 1361 1415 1419 1420 1424 1430 1435 1443 1445 1452 1454 1593 2121 2144 2218 2807 2926 2930 2933 2936 2940 2948 2987 2994 2994 2998 3001 3008 3010 3022 3030 3033", "poses_and_their_eV_above_it_on_the_structures_mesh": [["no bond to the slab", 0.0], ["no bond to the slab", 0.04], ["no bond to the slab", 0.05]], "structure_Å": "C1 0.00 0.00 3.31; H2 -0.29 0.40 4.29; H3 -0.03 0.83 2.59; H4 -0.76 -0.73 3.00; C5 1.37 -0.63 3.37; N6 1.62 -1.90 3.45; C7 0.55 -2.89 3.52; H8 -0.23 -2.69 2.74; C9 1.15 -4.26 3.25; H10 0.37 -5.05 3.27; H11 1.91 -4.50 4.01; H12 1.65 -4.29 2.26; C13 -0.12 -2.88 4.90; H14 -0.61 -1.92 5.12; H15 0.64 -3.06 5.68; H16 -0.88 -3.67 4.96; N17 2.45 0.27 3.38; Si18 2.15 2.01 3.53; H19 1.30 2.31 4.72; H20 1.46 2.56 2.32; H21 3.46 2.70 3.69; C22 3.79 -0.33 3.60; H23 3.77 -1.28 3.03; C24 3.99 -0.67 5.08; H25 3.19 -1.32 5.44; H26 4.02 0.25 5.69; H27 4.95 -1.19 5.22; C28 4.95 0.52 3.08; H29 5.85 -0.10 3.03; H30 5.17 1.38 3.72; H31 4.75 0.89 2.06"}, "run_times": ["a search for a fragment's poses with the learned potential PET-MAD (175 atoms): 1,670 s on 16 vCPUs (AMD EPYC).", "relaxations with a learned potential, and not DFT (175 atoms): 52 s on one shared H100.", "rev-vdW-DF2 relaxation of a slab, 5 runs (144 to 175 atoms): 56 to 475 s each on 16 vCPUs (AMD EPYC, Intel Xeon).", "rev-vdW-DF2 single point on a slab, with a search for lower electronic states, 3 runs (144 to 175 atoms): 43 to 1,478 s each on 16 vCPUs (AMD EPYC, Intel Xeon).", "r²SCAN+rVV10 single point on a slab, with a search for lower electronic states, 2 runs (144 to 175 atoms): 229 to 550 s each on 16 vCPUs (AMD EPYC, Intel Xeon).", "optB88-vdW single point on a slab, with a search for lower electronic states, 2 runs (144 to 175 atoms): 49 to 176 s each on 16 vCPUs (AMD EPYC, Intel Xeon).", "RPBE single point on a slab, with a search for lower electronic states, 2 runs (144 to 175 atoms): 35 to 139 s each on 16 vCPUs (AMD EPYC, Intel Xeon).", "rev-vdW-DF2 force constants of an adsorbate by finite differences in the DFT code, 6 runs (175 atoms): 1,279 to 3,244 s each on 16 vCPUs (AMD EPYC, Intel Xeon)."]}